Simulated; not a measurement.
{"formula": "Li4Ta3NbO12", "space_group": "R3", "property": "point defect", "of": {"defect": "Eu on Li's site", "site": ["Li", "3a", 0, 0, 0]}, "method": {"name": "r²SCAN supercell at one k-point, searched from several starting structures in PBEsol, corrected for its size, and set against HSE06's band edges", "program": "VASP 6.6.1, with our DFT code for the band edges and the permittivity, and pydefect 0.10.1 for the correction", "known_error": "Levels of a 4f shell weren't checked against measurement, but in r²SCAN Eu's lay 1.1 and 2.9 eV nearer the valence band, in two crystals, than an empirical model of spectra puts them; formation energies were 0.5 eV off for Schottky and Frenkel pairs, nearly all in halides, and a like calculation of neutral oxygen vacancies was 0.8 eV off."}, "notes": ["Where Eu has a partly filled d or f shell, its levels are less sure, since r²SCAN misplaces such a shell. Spin–orbit coupling is left out, though it is strong in the f shell of Eu.", "The remaining notes are on the crystal's structure and ground state.", "In a wide-gap oxide of Ti, V, Nb, Ta, Mo or W, the gap in r²SCAN is typically 0 to 15% below the measured edge of absorption, by our tests."], "caution": "Some of these results are doubtful; see the notes after them.", "structure": {"cell": {"a": 5.136, "c": 27.638}, "sites": [["Li", "3a", 0, 0, 0], ["Li", "3a", 0, 0, 0.2489], ["Li", "3a", 0, 0, 0.4987], ["Li", "3a", 0, 0, 0.7482], ["Ta", "3a", 0, 0, 0.1405], ["Ta", "3a", 0, 0, 0.3905], ["Ta", "3a", 0, 0, 0.8904], ["Nb", "3a", 0, 0, 0.6402], ["O", "9b", 0.0459, 0.7025, 0.3567], ["O", "9b", 0.0469, 0.3439, 0.1067], ["O", "9b", 0.0469, 0.3436, 0.6066], ["O", "9b", 0.0471, 0.703, 0.8567]], "relaxed_in": "r²SCAN", "starting_structure": "an ordered model of a disordered alloy, made by putting other elements into a structure from the Materials Project or the Crystallography Open Database and relaxing it with the learned potential PET-OMat"}, "values": {"host_band_gap_eV": 5.18, "stable_charges": [3, 2, 1, 0], "further_charges_may_be_stable": true, "transition_levels": [{"charges": "+3/+2", "above_valence_band_eV": 0.75, "below_conduction_band_eV": 4.43}, {"charges": "+2/+1", "above_valence_band_eV": 3.34, "below_conduction_band_eV": 1.85}, {"charges": "+1/0", "above_valence_band_eV": null, "below_conduction_band_eV": null}], "formation_energy_with_fermi_level_at_valence_band_top_eV": {"+3": -6.54, "+2": -5.79, "+1": -2.45, "0": null}, "formation_energy_with_fermi_level_in_mid_gap_eV": -0.61, "growth_for_these_energies": {"favours_the_defect": "most", "chemical_potentials_from_elements_at_0_K_eV": {"Eu": -3.73, "Li": -1.74}, "in_equilibrium_with": ["solid LiTaO₃ from the Materials Project", "solid EuNb₂O₆ (structure by analogy)", "solid Li₃NbO₄ from the Materials Project", "solid LiNbO₂ from the Materials Project"]}, "unpaired_electrons": {"+3": 5, "+2": 6, "+1": 7}, "capture_of_a_carrier": {"charge_before": 1, "captures": "hole", "zero_phonon_line_eV": 3.34, "relaxation_energy_eV": 0.64, "mean_phonon_energy_meV": 68, "huang_rhys_factor": 9.3, "classical_barrier_to_nonradiative_capture_eV": 2.86, "emission_peak_if_radiative_eV": 2.7, "emission_width_at_300_K_eV": 0.53}}, "ground_state": {"method": "r²SCAN", "program": "our DFT code", "energy_above_hull_meV_per_atom": 1, "magnetic_order": "none"}, "notes_on_the_results": {"notes": ["Charges from +4 to 0 were calculated, in a supercell of 80 atoms whose images lie 10.3 Å apart. There, at one mean-value k-point, away from Γ, VASP relaxed 18 defect structures with PBEsol, and then, with r²SCAN, the best at each charge that the defect held. A relaxation stops, often at its first step in the second functional, once it is predicted to gain under 4 meV more in the first or 8 meV in the second, and that gain is counted. One that runs out of steps may have up to 50 meV left. The size correction (after Kumagai and Oba) uses a static permittivity of 32 to 41 by axis. Of three sites it is on the one that is lowest at a charge of +2, by 0.04 and 0.11 eV in PBEsol. Its other charges were started only there, and on another site its levels may differ. Of the four sites that Li has, only three were calculated.", "Aligned by the mean electrostatic potential, HSE06's valence-band top lies 0.73 eV below r²SCAN's, and its conduction-band bottom 0.34 eV above r²SCAN's, whose gap is 4.12 eV with the supercell's settings. These values leave out spin–orbit coupling, which narrows the ground state's gap by 0.08 eV. Unless it is said below, a deep level stays put while those edges move, so its depth changes by that edge's shift.", "The level (+1/0) isn't given: a further electron may well be held like the one before it, but this method can't show how deeply. It isn't known whether the defect can turn negative.", "At a charge of +2, with six unpaired electrons and 98% of the atoms' spin on one Eu, it has 6 O at 2.19 to 2.48 Å, where Li had 6 O at 2.03 to 2.29 Å, and lies 0.4 Å off the site. At a charge of +1, with seven unpaired electrons and 94% of the atoms' spin on one Eu, it has 6 O at 2.23 to 2.54 Å, where Li had 6 O at 2.03 to 2.29 Å, and lies 0.4 Å off the site. At a charge of +3, with five unpaired electrons and 85% of the atoms' spin on one Eu, it has 6 O at 2.15 to 2.36 Å, where Li had 6 O at 2.03 to 2.29 Å.", "These energies put the crystal 1 meV per atom above its competing phases of other formulas, which is within the functional's error, so it is taken as level with them, which narrows the chemical potentials' range or fixes them.", "At a charge of +1 the defect can capture a hole from the valence-band top, which frees 3.34 eV. The atoms then move, by 1.2 amu^½ Å in mass-weighted distance, and give 0.64 eV to phonons, so the emission peaks at 2.70 eV. Of that relaxation, 0.36 eV is the correction for the cell's size, mostly for the ions' polarisation beyond it. The motion and its forces are only those within the cell. By the forces that set off that motion, the phonons' mean energy is 68 meV, and so the Huang–Rhys factor is 9.3. That makes the band 0.49 eV wide at half its height in the cold, and 0.53 eV at 300 K. The two states' parabolas cross 2.9 eV up, which is the classical barrier to capture without light. Any error in HSE06's gap passes into these energies. Stiff modes rule the phonons' mean energy, so the Huang–Rhys factor is a lower bound. This isn't the light of a transition within Eu's own d or f shells, which wasn't calculated. The hole is taken from its band's edge, though by this method it first traps itself in this crystal, by 0.77 eV, which would lower the zero-phonon line by as much. In our tests in GaN, this method's emission peaks were 0.15 to 0.9 eV too low.", "These numbers aren't settled, and are only for information. With the Fermi level at the valence-band top, the formation energy came out at −6.30 eV at a charge of +4 and 2.71 eV or less at 0. A bound isn't a run's energy, but that of the next charge with a weakly bound carrier added.", "O₂ is taken as no richer than at 1000 K and 1 bar, and all else is at 0 K. With the Fermi level less than 2.90 eV above the valence-band top its energy is below zero, so it would form until it had pushed the Fermi level back.", "By this method, the last hole at a charge of +3 is bound hardly more deeply, if at all, than one that traps itself in the perfect crystal, which gains 0.77 eV with its self-interaction avoided. So it may belong or pass to the host, and that charge may not be stable. Each charge's spin was set by Hund's rule. Only the nearest neighbours are listed, so longer bonds may be left out. In such a compound of Nb and Ta, HSE06's gap may be too wide as well as too narrow, and the levels' depths err with it. The edges' error also passes into the formation energies of charged states, and of those with a shallow or localised carrier."]}, "run_times": {"this_property": ["Our DFT code, r²SCAN single point (20 atoms, 49 k-points): 9 s on 4 vCPUs (AMD EPYC).", "Our DFT code, HSE06 single point with band energies (20 atoms, 32 k-points, bands at 4 k-points): 54 s on 16 vCPUs (AMD EPYC).", "Our DFT code, r²SCAN single point with band energies (20 atoms, 108 k-points, bands at 4 k-points): 15 s on 4 vCPUs (AMD EPYC).", "Our DFT code, r²SCAN DFPT Γ-point phonons, permittivity and Born charges with their ground state (20 atoms, 49 k-points, 49-point k-mesh for the density and further k-points of its own for the field's response): 32 s on 16 vCPUs (AMD EPYC).", "pydefect, finite-size charge corrections, 19 runs: 1 to 3 s each on 4 vCPUs, summing to 42 s.", "Its runs, timed or not, include those on the perfect crystal, and any on an element, but not those behind its hull of competing phases."]}}